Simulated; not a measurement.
{"formula": "SrCaRu2Ge2", "space_group": "P4mm", "property": "orbital make-up of the electronic states", "method": {"name": "r²SCAN, with Löwdin's projections of the states", "program": "our DFT code", "known_error": "In our tests on 61 crystals, our DFT code and VASP agreed within 0.05 eV on a centre and 1 point on a share nine times in ten, but another choice of orbitals often changes a share by 10 to 60% of itself, and typically moves a centre by 0.1 eV, or by 0.3 for an early metal's d and 0.7 for a metal's p."}, "notes": ["Our DFT code projects the states on free atoms' orbitals, made orthogonal by Löwdin's method, and our own script averages over energy, so counts and shares are approximate.", "A shell's centre is the mean energy of the middle 80% of its filled states, over all its element's atoms, and its marks are the means around their 10% and 90% points. Its count includes its share of the bonds, so a formally empty shell has one too.", "Energies are from the Fermi level, and states are counted down to −12 eV, or −17 for Ge 4s and Ge 4p. A shell may have gaps between its marks, so its centre is a mean and needn't be a level. Weight in a distant band can pull a mark far out, and the centre too.", "Densities of states are of both spins, and are converged to about 5%, except beside narrow peaks and in dips. Those at the Fermi level are averaged over about 0.1 eV, so beside a steep edge they take in its tail.", "The rest of the states lies in shells that aren't named, such as most elements' outer s, or in no orbital, as between the atoms. Most metals' empty p shells aren't projected on, so their neighbours' counts and shares take in part of that weight.", "The empty d shells of Sr and Ca are projected on for the shares, and not for the counts.", "The d shells of Sr and Ca are wide enough to take in part of the neighbours' states, so their weight at the Fermi level can be too high."], "values": {"filled_shells": {"Ru 4d": {"electrons_per_atom": 7.7, "centre_eV": -2.06, "lower_mark_eV": -4.3, "upper_mark_eV": -0.6}, "Ge 4s": {"electrons_per_atom": 1.5, "centre_eV": -8.92, "lower_mark_eV": -9.6, "upper_mark_eV": -5.4}, "Ge 4p": {"electrons_per_atom": 3.2, "centre_eV": -2.98, "lower_mark_eV": -4.4, "upper_mark_eV": -0.9}}, "states_at_the_fermi_level_per_eV_per_atom": 0.29, "mean_states_per_eV_per_atom_in_ranges_from_the_fermi_level": {"−1.5 to 0 eV": 0.96, "−0.3 to 0 eV": 0.41, "0 to 0.3 eV": 0.27, "0 to 1.5 eV": 0.49}, "shares_at_the_fermi_level_percent": {"Ru 4d": 44, "Ge 4p": 28, "Sr 4d": 11, "Ca 3d": 6, "Ge 4s": 2, "the rest": 10}, "states_at_the_fermi_level_per_eV_per_atom_of_its_element": {"Sr 4d": 0.19, "Ca 3d": 0.1, "Ru 4d": 0.38, "Ge 4s": 0.014, "Ge 4p": 0.24}}, "structure": {"cell": {"a": 4.353, "c": 6.946}, "sites": [["Sr", "1a", 0, 0, 0], ["Ca", "1b", 0.5, 0.5, 0.3769], ["Ru", "2c", 0.5, 0, 0.6711], ["Ge", "1a", 0, 0, 0.5011], ["Ge", "1b", 0.5, 0.5, 0.8461]], "relaxed_in": "r²SCAN", "starting_structure": "a calculated one from the Open Quantum Materials Database"}, "ground_state": {"method": "r²SCAN", "program": "our DFT code", "energy_above_hull_meV_per_atom": 4, "magnetic_order": "none"}, "notes_on_the_results": {"notes": ["Within 1.5 eV of the Fermi level the density of states, per eV and atom and averaged over about 0.1 eV, is highest (1.57) at −0.80 eV. It stays above half of that from −1.48 to −0.58 eV. Within 1.5 eV of the Fermi level it is lowest (0.24) at +0.10 eV."]}, "run_times": {"this_property": ["Our DFT code, r²SCAN single point with density of states, 2 runs (6 atoms, 320 k-points, 2,250-point k-mesh for the density of states): 53 to 61 s each on 4 vCPUs (AMD EPYC).", "Of these, the runs added for the analysis of the shells (methods run: r²SCAN) used 3.5 vCPU-minutes.", "Of these, the runs added for the analysis of the Fermi level (methods run: r²SCAN) used 4.1 vCPU-minutes.", "A calculation may also rest on runs that weren't added for it."]}}